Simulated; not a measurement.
{"step": "Si2Cl6* → 2 SiCl3*", "covered_by": "(CH3)3CN*, 4 in the cell, or 2.4 a nm²", "face": "tetragonal MoSi₂(112)", "about": "Part of a network of reactions for the thermal atomic layer deposition of MoSi2 on itself. The slab was cut from the crystal at rev-vdW-DF2's lattice (a = 3.215, c = 7.867 Å), and is 8.3 Å thick, with its lowest 57% of atoms held and Si outermost. In rev-vdW-DF2 it had the lowest surface energy of 19 endings of 9 low-index faces that aren't polar, each in its smallest cell, at chemical potentials midway between those of the film's equilibria with its two neighbouring solids. In rev-vdW-DF2's tests of this slab with Cl, CO and an adatom, a finer k-mesh than the energies' moved an energy of adsorption by up to 0.02 eV (1.8%), a wider cell (where the site was the same) by 0.03 eV (2.3%), and more held layers by 0.09 eV (7.4%), where the percentages are of those energies' mean size. Its outer atoms shift off their symmetric places, in patterns that lie within 0.02 eV a cell of one another. The film is taken to be this form of the crystal, though it may grow in another, or be amorphous.", "method": "Plane-wave PAW DFT in our DFT code. rev-vdW-DF2 made the structures and vibrations, from starts that learned potentials proposed, and r²SCAN+rVV10, optB88-vdW and RPBE are single points on those structures. optB88-vdW is close kin to rev-vdW-DF2, so their agreement shows little. RPBE has no dispersion, so it binds large fragments too weakly, to the slab and to each other. A star marks what is adsorbed. Energies are electronic, with no zero-point energy unless they say so. PET-MAD ran with D3 dispersion. The slab is Mo32Si80, with its lowest 64 atoms held, in a cell of 1.65 nm² by 30 Å, with a dipole correction. Its k-mesh is 2×2 shifted for structures and 2×2 shifted for energies, which are extrapolated from a Gaussian smearing of 0.2 eV. Each energy had a search for lower electronic states. rev-vdW-DF2's also tested for a magnet, and the other methods have spin only where it found one. In a bond or a structure the slab's atoms are marked (s) and the layer's (l), and z is from the slab's highest atom under the layer alone. Atoms count as bonded within 1.22 times the sum of their covalent radii plus 0.1 Å, and hollows of different stacking aren't told apart. Wavenumbers are with the slab held still, so by the reduced mass the stretch of a bond to one of its atoms is too low, by up to about half where that atom is much the lighter. The layer is held still too, so the stretch of a heavy atom's bond to one of its light atoms can be several times too low. The layer's copies are spectators, and whatever the equation names is added to them. Every structure has that same count, which stay whole on the slab but are arranged anew, and its energy is taken against the layer alone, as its own search arranged it, which needn't be the lowest way. What is added can squeeze the spectators into the rest of a small cell, which can cost more than on a wide face at this coverage. Only a metal atom that is added, bare or in a complex, may bond to spectators, and not if one of its ligands is their like. Any other bond to one counts as another species, and so as another step. Whether such a layer would form, or last at a process's temperature, isn't tested here. Each reactant and product is at its lowest found, in a cell of its own with the whole layer. But Si2Cl6* was sought by landing the free molecule, so a lower form may lie behind a barrier. A path may pass through such a form, and the values still count from the given one.", "the_layer_alone_in_rev-vdW-DF2": {"copies_by_their_bonds": {"N to 1 Mo and 2 Si": 4}}, "search": "The learned potential PET-MAD began 18 scans and 40 guesses with the bonds half made, tried tops in 112 further arrangements of the spectators, and refined the lowest. DFT tried 1 of its lowest paths, and a lower one may exist. Moves between sites, of the spectators too, are taken to be faster than the step.", "known_errors": ["Against 15 barriers of small molecules on Ru, Rh, Ir and NiAl, derived from measurements (three are those of functionals that match molecular beams, one of them RPBE), the mean absolute error was 0.41 eV (46% of the mean size) in rev-vdW-DF2, 0.50 (55%) in r²SCAN+rVV10, 0.35 (39%) in optB88-vdW and 0.16 (18%) in RPBE. On average rev-vdW-DF2 put the 7 from the gas 0.56 eV (77%) too low, the 5 splittings on the surface 0.29 eV (31%) too low and the 3 recombinations 0.28 eV (22%) too high. In rev-vdW-DF2, 29 differences between them of over 0.2 eV (0.87 on average) were 58% off, and 86% had the right sign. So rev-vdW-DF2 missed our pass mark (0.2 eV and 25%, with differences under 50% off and 85% right in sign). RPBE met it. Trends between faces are barely tested. No measured case had a halogen, a precursor or a large ligand, or was on Mo or a silicide.", "That check is of clean faces. Among spectators only two values were checked, water's binding among O on Ru and CO's barrier to burning among O on Rh (with 0.44 of a layer, against the measured 0.5), and the mean absolute error was 0.18 eV (20% of the mean size) in rev-vdW-DF2, 0.33 (37%) in r²SCAN+rVV10, 0.18 (21%) in optB88-vdW and 0.27 (30%) in RPBE. These are too few for a pass.", "A lower arrangement may exist. A fragment that is no step's reactant has seldom had such a start.", "Of 161 random states and tops on covered faces, a search twice as long from another seed found one lower by over 0.1 eV for 29 (18%), by 1.12 eV at most, and only a higher one for 25. It found one for 1 of the 2 that had none.", "In 14 random cases with no spin in the narrower cells, VASP's r²SCAN+rVV10 gave the saddles' heights over their two ends within 0.008 eV of this program's on average (1.0% of their mean size), and 0.04 eV at worst."], "outcome": "On the lowest proposed path DFT couldn't converge this step's saddle, so the barrier is only an estimate, which may be too high or too low. The top is no stationary point: DFT relaxed it with its reacting coordinates held where PET-MAD's path was highest, and with springs on any other bond within the adsorbate that was about to part. Its distances from the slab were held too, as a first relaxation slid away from that point or was otherwise unsound. ", "in_rev-vdW-DF2": {"apart": {"Si2Cl6*": "it lies clear of the slab"}, "at_the_top": {"bonds_to_the_slab_Å": {"Cl8–Si(s)": [2.35]}, "own_bonds_Å": {"Cl1–Si2": 2.21, "Si2–Cl3": 2.13, "Si2–Cl4": 2.13, "Si5–Cl6": 2.13, "Si5–Cl7": 2.16, "Si5–Cl8": 2.59}, "bader_charge_e": -1.16, "bader_charges_e": {"Cl1": -0.72, "Si2": 1.68, "Cl3": -0.73, "Cl4": -0.73, "Si5": 1.43, "Cl6": -0.72, "Cl7": -0.72, "Cl8": -0.66}, "work_function_eV": {"the_layer_alone": 3.35, "with_it": 5.24}, "wavenumbers_cm-1": "37i 15 23 34 39 44 46 66 71 76 79 96 131 135 136 159 179 192 208 312 407 425 439 457", "to_the_nearest_spectators_Å": ["Cl8–H(l) 2.63", "Cl1–H(l) 2.82", "Cl1–H(l) 2.92"]}}, "notes": ["Some of the clean face's values are from a cell of another width.", "The clean face's top is no saddle.", "The two faces' tops are bound in unlike ways, so their difference includes a change of path.", "In RPBE the reactant lies above the free molecule at this structure, so barriers and rates from that state mean little there."], "run_times": ["a search for a fragment's layers with the learned potential PET-MAD (224 atoms): 6,146 s on 16 vCPUs (AMD EPYC).", "anneals by molecular dynamics, and relaxations with a learned potential, and not DFT (168 atoms): 145 s on one shared H100.", "relaxations with a learned potential, and not DFT (168 atoms): 2 s on one shared H100.", "rev-vdW-DF2 relaxation of a slab in our DFT code, 2 runs (168 atoms): 158 to 233 s each on 16 vCPUs (AMD EPYC).", "rev-vdW-DF2 single point on a slab in our DFT code, with a search for lower electronic states, 4 runs (168 to 176 atoms): 95 to 796 s each on 16 vCPUs (AMD EPYC, Intel Xeon).", "a search for a fragment's poses with the learned potential PET-MAD (120 atoms): 994 s on 16 vCPUs (Intel Xeon).", "a search for a step's saddles with the learned potential PET-MAD, 2 runs (120 to 176 atoms): 4,784 to 6,114 s each on 16 vCPUs (Intel Xeon).", "a search for a fragment's poses among spectators with the learned potential PET-MAD (176 atoms): 799 s on 16 vCPUs (Intel Xeon).", "rev-vdW-DF2 search for a saddle and its ends in our DFT code, with the learned potential PET-MAD choosing the steps (176 atoms): 21,284 s on 16 vCPUs (Intel Xeon).", "r²SCAN+rVV10 single point on a slab in our DFT code, with a search for lower electronic states, 2 runs (168 to 176 atoms): 254 to 348 s each on 16 vCPUs (AMD EPYC, Intel Xeon).", "optB88-vdW single point on a slab in our DFT code, with a search for lower electronic states, 2 runs (168 to 176 atoms): 49 to 102 s each on 16 vCPUs (AMD EPYC, Intel Xeon).", "RPBE single point on a slab in our DFT code, with a search for lower electronic states, 2 runs (168 to 176 atoms): 63 to 81 s each on 16 vCPUs (Intel Xeon).", "rev-vdW-DF2 relaxation of a held top in our DFT code, with the learned potential PET-MAD choosing the steps (176 atoms): 154 s on 16 vCPUs (AMD EPYC).", "rev-vdW-DF2 force constants of an adsorbate by finite differences in our DFT code, 2 runs (176 atoms): 1,958 to 2,040 s each on 16 vCPUs (Intel Xeon)."]}